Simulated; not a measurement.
{"formula": "MnSnGeCl6", "space_group": "P-31c", "property": "effective masses", "method": {"name": "r²SCAN+U+rVV10 without spin–orbit coupling or phonons, as the bare bands' conductivity masses, averaged over each edge's carriers at 300 K", "program": "The DFT code and BoltzTraP2 26.3.1", "known_error": "We have no test on magnets, whose masses depend strongly on the functional and the U."}, "notes": ["A carrier's mass is the harmonic mean over directions.", "The distance to the next band is the least at one k-point, among the states within 0.1 eV of the edge.", "Spin–orbit coupling on its heavy atoms can change the masses markedly.", "The moments are held in their order, which a real crystal may have lost at 300 K. Another order, even of nearly the same energy, can halve or double a heavy mass.", "These masses can depend strongly on the U, and with the same U two codes differed by a quarter in one of our tests. Real carriers in such a crystal may hop as small polarons, which are left out.", "Coordinates of k are in the reciprocal axes of the conventional cell.", "The remaining notes are on the crystal's structure and ground state.", "In our tests on five chlorides and bromides, the gap in r²SCAN with a U was up to 1.5 eV too narrow.", "With spin–orbit coupling a gap in r²SCAN+U+rVV10 is usually too narrow, so it needn't be nearer the real one than the gap without.", "r²SCAN+U+rVV10 can choose the wrong magnetic order, or give one to a crystal that really has none."], "values": {"electron_mass_mₑ": 1.2, "electron_masses_by_direction_mₑ": {"in the ab plane": 1.6, "along c": 0.82}, "electron_density_of_states_mass_mₑ": 4.6, "effective_density_of_conduction_states_at_300_K_per_cm3": 2.5e+20, "conduction_bottom_at": "near k = (0.33, 0.33, 0.15)", "distance_to_the_next_conduction_band_of_its_spin_eV": 0.0, "hole_mass_mₑ": 0.75, "hole_masses_by_direction_mₑ": {"in the ab plane": 0.74, "along c": 0.79}, "hole_density_of_states_mass_mₑ": 0.72, "effective_density_of_valence_states_at_300_K_per_cm3": 1.5e+19, "valence_top_at": "Γ", "distance_to_the_next_valence_band_of_its_spin_eV": 0.53}, "structure": {"cell": {"a": 6.631, "c": 12.212}, "sites": [["Mn", "2c", "1/3", "2/3", 0.25], ["Sn", "2b", 0, 0, 0], ["Ge", "2d", "2/3", "1/3", 0.25], ["Cl", "12i", 0.0133, 0.3613, 0.1302]], "relaxed_in": "r²SCAN+U+rVV10 (U = 1.7 eV on Mn)", "starting_structure": "a calculated one from the Alexandria database"}, "ground_state": {"method": "r²SCAN+U+rVV10", "program": "dft", "energy_above_hull_meV_per_atom": 52, "magnetic_order": "antiferromagnetic"}, "notes_on_the_results": {"notes": ["The conduction band comes within 0.02 eV of its bottom at Γ too."]}, "run_times": {"this_property": ["r²SCAN+U+rVV10 single point with band energies, 7 runs (18 atoms, 108 k-points, spin-polarised): from 28 s (bands at 24 k-points) to 4.2 min (bands at 320 k-points) on 16 vCPUs (Intel Xeon), summing to 15 min.", "BoltzTraP2, band interpolation and Boltzmann transport (18 atoms, 12 bands, 418 irreducible k-points): 13 s on 4 vCPUs (Intel Xeon).", "Together these used 4.0 vCPU-hours."]}}